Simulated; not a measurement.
{"title": "A matched pair for the selective deposition of Mo: Mo(PhEt)₂, with no inhibitor, on Mo(110) and on H-terminated cristobalite", "precursor": "Mo(PhEt)₂ [bis(ethylbenzene)molybdenum]", "co-reactant": "H₂ [hydrogen]", "series": ["Selective deposition: each precursor, with no inhibitor, on two surfaces. The first is bare Mo(110), and the second is α-cristobalite SiO₂(101) with 4.9 Si–H per nm²", "Selective deposition: Mo(PhEt)₂ [bis(ethylbenzene)molybdenum], with no inhibitor, on two surfaces. The first is bare Mo(110), and the second is each member in turn"], "method": "Plane-wave PAW DFT, on periodic slabs. Learned potentials quenched any glass and proposed the poses and paths, and r²SCAN+rVV10 refined the lowest, so it gives the structures, bond lengths and charges. The other functionals' energies are single points on those structures, with hybrids only where the slab has a gap. A lower pose or path may exist, and only a few sorts of first reaction were searched.", "known_errors": "Such calculations failed our test of whether they predict a measured selectivity. A kinetic rule, which we fixed beforehand, turned their energies into a call of growth on one surface, on the other, or with no selectivity. It was right for 22 of 50 published cases (44%), where always saying “no selectivity” is right for 25. Of the 25 selective cases it got 6 and had 3 backwards, and it called 9 of the other 25 selective. Where all the functionals agreed it was right for 19 of 38. On 24 further cases it got 11, as does that same guess. This tests the slabs, the energies and that rule together, and says nothing of any one energy's accuracy. The simpler comparisons of rates that are given here weren't tested themselves, and neither they nor the methods' agreement should be read as a forecast of whether or where a film grows. Each surface is one small, ideal patch, which is taken to stay as it is. A rate is that of the most reactive site that was found, however scarce, so a face with few such sites can seem as reactive as one with many. Steps, grain boundaries, dirt, later reactions, the precursor's decomposition in the gas and the growth of nuclei are left out, so a ratio of first steps' rates isn't a film's selectivity. This method's transition states missed our check against measurements: r²SCAN+rVV10 put 18 of 19, mostly of small molecules on silicon and metals, lower against the gas than experiments do, and was off by 0.38 eV on average (76% of their mean size, or 3.7 decades in a rate at 250 °C), and rev-vdW-DF2 by 0.30 eV (59%). A second check judged r²SCAN+rVV10's mean errors by pass marks that we fixed beforehand. Its measurements are mostly of small molecules, and its desorptions mostly of weakly bound ones, near 200 K. The 55 free-energy barriers to desorption from metals were 22% off, mostly too high, which passes, but is no better than guessing one value for all (rev-vdW-DF2 was 30% off, mostly too low, and misses). Without Au and Ag r²SCAN+rVV10's error is 32%, which would miss. The 31 on bare oxides and graphite were 18% off, which passes (rev-vdW-DF2 was 29% off, and misses). The 20 prefactors of desorption were 1.5 decades off, mostly too high, which only just passes, but is no better than guessing one value for all. The 16 free-energy barriers to a first reaction on metals were 26% off, mostly too low, which misses (rev-vdW-DF2 was 26% off, mostly too low, and misses). The 14 free-energy barriers to a layer's decomposition on metals were 51% off, mostly too high, which misses, and is no better than guessing one value for all (rev-vdW-DF2 was 50% off, and misses). The worst was four times too high, in a perfect layer that left its fragments no free site, and 3 more layers gave no value. The 10 chances that a precursor reacts at a collision were 4.2 decades off, too high in 8, which misses, and is no better than guessing one value for all (rev-vdW-DF2 was 4.0 decades off, too high in 8, and misses). About half of those references are our estimates from the dose that saturates a face, whereas the calculation is for its best site. The 12 chances that H₂ or CH₄ reacts at a collision with a metal were 1.6 decades off, too high in 12, which passes (rev-vdW-DF2 was 1.0 decades off, too high in 10, and passes). The 43 full layers' densities were 27% off, which misses. On metals the outcome was right for 42 of 43 molecules that react on heating, and 18 of 27 that leave whole, which misses. Another 5 of its slowest cases hadn't ended. No rate was checked for a precursor of Mo, Ru or Hf, on a native oxide, or for any precursor on a layer.", "definitions": "Energies are electronic ones, in eV, with no zero-point term. A binding energy, a top and a reaction energy count from the surface and the molecule apart, and are negative where they lie lower. A reaction's top is its highest saddle, or what stands in for one, and its products may lie higher still. Its barrier is that top above the whole molecule's bound state, as it's given. No barrier was searched between that state and the gas or a path's start, so the desorption barrier is taken as the binding's size. A reaction's values are those of the site where its path was followed, and its product may lie lower at another. A table of the fastest reaction's rates takes each method's own fastest at each temperature. A star marks what is bound to the surface, and ·H a molecule or ligand that has taken up a hydrogen.", "rates": {"about": "Rates are by transition-state theory, from each named method's energies on r²SCAN+rVV10's structures, with a value for each temperature. The spread is the range of the methods' logarithms. rev-vdW-DF2 and optB88-vdW are close kin, so their agreement shows little. Gases are ideal, with their translation, rigid rotation, symmetry number and spin. Calculated vibrations are r²SCAN+rVV10's harmonic ones, of the whole molecule and of the surface's light atoms that it engages. A small imaginary one counts as real, and any under 50 cm⁻¹ is raised to that. Estimated vibrations come from a rule of ours, which turns a gas's rigid motions into soft vibrations and is fitted to calculated ones, so their prefactors are only typical ones. On 919 calculated states, most of them outside that fit, it misses the free energy's thermal part by 12% on average (about 13-fold in a rate at 280 °C), and by far more with bulky ligands, so it's shifted to match a like calculated state where there is one. Every site is taken to cover 0.2 nm², to match the calculated one, to ignore its neighbours and to trap each molecule that strikes it while it's empty. Desorption follows from that by detailed balance. “At once” marks a constant over kT/h, about 10¹³ s⁻¹, where this theory fails and no spread is given. A reaction's rate is how fast an unreacted site is converted for good, if that were its only reaction. A product can fall back until its by-product leaves, or until a further step uses it up, which is assumed to take a second. Only the time that a site spends unreacted is counted, so a rate can exceed that step's. An H atom that splits off an arriving molecule on a metal is assumed not to return. The rate includes the wait for a molecule, so it can't exceed the collisions, and methods that all reach that limit may still differ on the barrier. Tunnelling, other conformers and a weakly bound molecule's free gliding are left out, so the spread isn't the whole error. These are single steps on an ideal face, and not rates of growth.", "celsius": [150, 250, 350], "pressures_Pa": {"precursor": 10, "co-reactant": 100}}, "surfaces": {"Mo(110)": {"is": "bare Mo(110)", "work_function_eV": {"r²SCAN+rVV10": 4.74}}, "H-terminated cristobalite": {"is": "α-cristobalite SiO₂(101) with 4.9 Si–H per nm²", "slab's_band_edges_from_the_vacuum_eV": {"r²SCAN+rVV10": {"highest_filled": -8.14, "lowest_empty": -0.74}, "HSE06-D3(BJ)": {"highest_filled": -8.93, "lowest_empty": -0.38}}}}, "precursor_on_the_clean_surfaces": {"H-terminated cristobalite": {"cell": "1.63 nm², 104 atoms before the gas, 1×1 k-points and 540 eV", "whole_molecule": {"held_by": "no bond or hydrogen bond, going by distances", "shortest_distances_Å": {"its H to the face's Si": 3.15}, "bader_charge_of_the_bound_molecule_e": 0.01, "binding_energy_eV": {"r²SCAN+rVV10": -0.58, "rev-vdW-DF2": -0.54, "optB88-vdW": -0.82, "HSE06-D3(BJ)": -0.76, "ωB97M-V": -0.71, "spread": "0.28 eV (48%)"}, "vibrations": "calculated", "desorption": {"log10_rate_constant_per_second": {"r²SCAN+rVV10": [12.3, "at once", "at once"], "rev-vdW-DF2": [12.9, "at once", "at once"], "optB88-vdW": [9.6, 11.2, 12.3], "HSE06-D3(BJ)": [10.3, 11.8, 12.8], "ωB97M-V": [10.9, 12.3, "at once"], "spread": [3.3, null, null]}}}, "fastest_reaction_by_r²SCAN+rVV10_at_250_C": {"equation": "Mo(PhEt)₂ → Mo(PhEt)* + PhEt", "doubts": ["Some of these results are doubtful; see the notes after them."], "sort": "loss of its PhEt to the gas", "lengths_at_its_top_Å": {"Mo–C, parting": 4.6, "Mo–O, forming": 2.29}, "reaction_energy_with_the_by_product_in_the_gas_eV": {"r²SCAN+rVV10": 1.67, "rev-vdW-DF2": 1.71, "optB88-vdW": 1.5, "HSE06-D3(BJ)": 1.57, "ωB97M-V": 1.65, "spread": "0.21 eV (13%)"}, "vibrations": "calculated and estimated", "log10_prefactor_per_second_at_250_C": 13.9, "notes_on_the_results": {"doubts": ["A constrained structure stands in for its transition state, so its rate is rough."]}}, "other_reactions": [{"equation": "Si–H* + Mo(PhEt)₂ → Si–Mo(PhEt)(PhEt·H)*", "doubts": ["Some of these results are doubtful; see the notes after them."], "r²SCAN+rVV10": {"reaction_energy_eV": 0.8}, "notes_on_the_results": {"doubts": ["At 250 °C its product mostly falls back.", "Another proposed path, which might be lower, came to nothing in DFT.", "Its saddle is very loose, or another motion's.", "Its path passes through a reacted state 0.4 eV below its product in r²SCAN+rVV10, in which the new bonds aren't yet those of the equation. The reaction may stop there, and that earlier step has no rate of its own here."]}}]}}, "co_reactant_on_the_clean_surface": {"Mo(110)": {"cell": "1.12 nm², 64 atoms before the gas, 3×3 k-points and 510 eV", "whole_molecule": {"held_by": "2 bonds between its H and the face's Mo", "shortest_distances_Å": {"its H to the face's Mo": 1.88}, "its_most_stretched_bond": "H–H, by 17%", "bader_charge_of_the_bound_molecule_e": -0.17, "binding_energy_eV": {"r²SCAN+rVV10": -0.5, "rev-vdW-DF2": -0.4, "optB88-vdW": -0.35, "spread": "0.15 eV (30%)"}, "vibrations": "calculated", "desorption": {"log10_prefactor_per_second_at_250_C": 14.5, "log10_rate_constant_per_second": {"r²SCAN+rVV10": [9.2, 10.2, 10.9], "rev-vdW-DF2": [10.3, 11.1, 11.7], "optB88-vdW": [10.9, 11.6, 12.1], "spread": [1.7, 1.4, 1.2]}}}, "fastest_reaction_by_r²SCAN+rVV10_at_250_C": {"equation": "H₂ → H* + H*", "sort": "scission of its H–H bond", "lengths_at_its_top_Å": {"H–H, parting": 1.06}, "bader_charge_of_the_gas's_atoms_at_its_end_e": -0.98, "barrier_eV": {"r²SCAN+rVV10": 0.05, "rev-vdW-DF2": 0.07, "optB88-vdW": 0.08, "spread": "0.03 eV"}, "top_eV": {"r²SCAN+rVV10": -0.45, "rev-vdW-DF2": -0.34, "optB88-vdW": -0.27, "spread": "0.18 eV (40%)"}, "reaction_energy_eV": {"r²SCAN+rVV10": -1.62, "rev-vdW-DF2": -1.41, "optB88-vdW": -1.33, "spread": "0.29 eV (18%)"}, "vibrations": "calculated"}, "log10_rate_of_the_fastest_reaction_per_site_per_second": {"r²SCAN+rVV10": [6.3, 6.2, 6.2], "rev-vdW-DF2": [6.3, 6.2, 6.1], "optB88-vdW": [6.2, 6.2, 6.1], "spread": [0.1, 0.0, 0.1]}}}, "comparison": {"about": "These are calculated steps on ideal slabs, and no forecast of whether or where a film grows, even where the methods agree. A rule that we built on such steps called 22 of 50 published cases of selective deposition rightly (44%), where always saying “no selectivity” gets 25. What follows comes from the same states as the rates above. The precursor's uptake is how often an empty site gains it for at least a second. Where the bound molecule stays that long, every collision is assumed to count, less any that a calculated saddle before that state turns back. Otherwise it's the collisions times the chance of its likeliest reaction that leaves its central atom there. It has a range where a product can fall back or carry that atom off, or where the whole molecule, if it ignored its neighbours, would fill most sites but leaves within a second, as the further step that uses that state up takes a second or no time. Where r²SCAN+rVV10 has a by-product leave within that second, its calculated exit is the further step, and gives no range.", "log10_of_the_precursor's_uptake_on_Mo(110)_over_that_on_H-terminated cristobalite": {"r²SCAN+rVV10": ["19.5 to 27.2", "16.6 to 23.7", "14.5 to 20.6"], "rev-vdW-DF2": ["19.2 to 28.0", "16.3 to 24.9", "14.4 to 21.5"], "optB88-vdW": ["15.7 to 24.6", "13.5 to 21.1", "12.0 to 18.3"], "spread": [3.8, 3.8, 3.2]}, "at_250_C": "By r²SCAN+rVV10, on Mo(110) the precursor binds by 4.0 eV and stays, and is assumed to be taken up at every collision, which is an upper limit, as any barrier on its way in is left out. On Mo(110) its bound state already has a bond far longer than in the gas, and so is partly reacted. On H-terminated cristobalite the precursor is taken up by reacting (Mo(PhEt)₂ → Mo(PhEt)* + PhEt), at under 10^-10 s⁻¹. On H-terminated cristobalite the top is no saddle, so the rate is rough. On H-terminated cristobalite that reaction may have an easier way than the one that is given, so the rate may be too low. Its calculated uptake is at least tenfold faster on Mo(110) by all 3 methods."}, "run_times": {"about": "Measured hours of all the calculations that this pair draws on, most of which other records share. A card is a GPU.", "programs": ["dft", "dft", "PET-MAD-S 1.6.0", "dft-python", "simple-dftd3 1.7"], "r²SCAN+rVV10": {"core_hours": 915.77}, "rev-vdW-DF2": {"core_hours": 38.63}, "optB88-vdW": {"core_hours": 38.1}, "HSE06-D3(BJ)": {"core_hours": 15.07}, "ωB97M-V": {"core_hours": 29.24, "card_hours": 0.01}, "searches, and other runs": {"core_hours": 207.09, "card_hours": 0.11}}}